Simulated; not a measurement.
{"title": "GeH₃SiH₃(g) + H* → GeH₃* + SiH₄(g), at a surface Si atom on H-covered Si(110)", "sort": "exchange with a surface group", "process": "epitaxy on Si from the vapour, or its doping, pretreatment or contamination", "equation": "GeH₃SiH₃(g) + H* → GeH₃* + SiH₄(g)", "surface": "H-covered Si(110): unreconstructed. Each dangling bond bears H. The site is a surface Si atom. In the equation, * marks a group on the surface.", "molecules": ["germylsilane"], "series": [{"series": "exchange with a surface group, as the reaction changes (crystal: Si; face: (110); cover of the other sites: H; at a surface Si atom)", "what_changes": "the reaction", "here": "GeH₃SiH₃(g) + H* → GeH₃* + SiH₄(g)"}, {"series": "exchange with a surface group, as the face changes (reaction: GeH₃SiH₃(g) + H* → GeH₃* + SiH₄(g); crystal: Si; cover of the other sites: H; at a surface Si atom)", "what_changes": "the face", "here": "(110)"}, {"series": "exchange with a surface group, as the crystal changes (reaction: GeH₃SiH₃(g) + H* → GeH₃* + SiH₄(g); face: (110); cover of the other sites: H)", "what_changes": "the crystal", "here": "Si, at a surface Si atom"}], "method": {"slab": "The slab has 5 atomic layers, and was built at the bulk's r²SCAN+rVV10 lattice constants. Its lowest layer is held, as is the underside's ending of H. The top's reconstruction and cover were chosen, and weren't tested against others. For this record DFT relaxed all but the 24 held atoms of the slab's 84 (Si₆₀H₂₄), in a periodic cell of 11.53 by 10.87 Å at 90° (1.25 nm²) that is 27.5 Å high. Any DFT that went into making the slab beforehand, as for its lattice constants, was done in our DFT code, another plane-wave PAW code.", "dft": "Plane-wave PAW DFT in VASP 6.6.1, with a cutoff of 500 eV, a 2×2 mesh of k-points shifted from Γ by 0.5 and 0.5 of a step, Gaussian smearing of 0.02 eV and a dipole correction. Each gas is one molecule in a box, at the same cutoff. The PAW datasets are VASP's Ge_d, H_GW and Si, whose projectors are applied in real space on slabs. Structures were converged on r²SCAN+rVV10's own forces, to 0.03 eV/Å unless a doubt says otherwise, by our optimiser, in which a learned potential only chooses the next point. Each energy is then a single point from a fresh start, with its total moment held at a whole number. Where a closed shell on a slab had orbitals that polarise easily, or a narrow gap, a start with opposed moments was tried too, and a triplet if that won, if the gap was narrow or, in r²SCAN+rVV10, if one atom had filled and empty levels close together. A molecule with a small gap was tried at other total moments. Other methods began from r²SCAN+rVV10's moments, and on a slab kept an open shell's total. The lowest state is given, and that search can miss a lower one. The values in HSE06-D3(BJ), rev-vdW-DF2 and RPBE are such single points on r²SCAN+rVV10's structures, and not those methods' own minima or saddles. RPBE has no dispersion term, so can put a state that dispersion binds, as it does a large adsorbed molecule, far too high. Short launches in RPBE start each run, seed its spins, and print the charges of r²SCAN+rVV10's orbitals, which they then hold still. Their energies and forces, of which VASP can warn, aren't used.", "search": "Paths were searched with the potential PET-MAD (PET-MAD-S 1.6, learned from r²SCAN without spin), with D3(BJ) added. From 2 choices of reacting atoms it relaxed 144 poses with the bonds half made, tried to climb from 21 of them to saddles, and drove the bonds from 10 other starts, and found 11 paths, repeats included. The choices were of these sorts: the two bonds swap partners; the molecule's Ge atom gives one of its own H atoms to the leaving group, and takes the surface's. 6 of the lowest paths were then tried in DFT. The record gives one that runs downhill from the gas if there is one, and otherwise the lowest, preferring those without side reactions. Each saddle has a negative curvature in DFT, and was followed down on both sides. A lower path, or another reaction altogether, may exist. Any barrier between the gas and the path's start wasn't searched for in DFT.", "clusters": "A value “on a cluster” is the slab's in HSE06-D3(BJ), plus the named method's less HSE06-D3(BJ)'s on H16GeSi5, which is cut from each structure around the reacting atoms, with H on its 7 cut bonds. A gas is its own cluster. Those runs are PySCF's, all-electron and scalar-relativistic (X2C), with density fitting and no counterpoise correction. The functionals are in x2c-TZVPPall with added diffuse functions, and the VV10 and rVV10 terms are evaluated on densities that were converged without them. CCSD(T) is on restricted Hartree–Fock orbitals in x2c-TZVPPall, with a frozen core, and without the empty natural orbitals that MP2 and HSE06 hardly fill. MP2 adds those orbitals and the step to x2c-QZVPPall with diffuse functions, without extrapolating. Whatever the cluster leaves out, such as most of a molecule's binding by dispersion, stays the hybrid's. As a test of the cut, the change from r²SCAN+rVV10 to HSE06-D3(BJ) in the reaction energy differs by 0.09 eV between cluster and slab, or 47% of that value. In six other cases, ωB97M-V's values on a cluster lay a mean 0.07 eV (6%) from its values on the whole slab in our DFT code, mostly binding more, and 0.19 eV (25%) for one adsorption.", "zero_point_terms": "They are harmonic, from the vibrations of 15 atoms at and around the reacting bonds, with all the others held. Each is for r²SCAN+rVV10's own states, and needn't suit a method whose value is between others. DFT's are from central differences of 0.03 Å, which soften the turning of an X–H, so that a free H₂'s or HF's reads up to about 200i cm⁻¹. "}, "known_errors": ["This sort of step hasn't been checked against measurements. Where 17 of our saddles' energies from the gas were set against experiments, mostly for small molecules on silicon and metals, r²SCAN+rVV10 was off by 0.38 eV on average (70% of their mean size), and too low in 16. On the same structures the error was 0.30 eV (55%) in rev-vdW-DF2, 0.28 eV (51%) in RPBE. These checks, and any counts of repeated searches, are from calculations in our DFT code, another code. On our DFT code's structures for 81 cases, VASP's barriers and energies differed from that code's by a mean 0.016 eV in r²SCAN+rVV10 (1.4% of their mean size), by 0.009 eV or less in HSE06-D3(BJ) and RPBE (under 1%), and by 0.031 eV in rev-vdW-DF2 (3%). In the 38 quickest of 64 cases that were repeated whole, r²SCAN+rVV10's values differed by a median 0.013 eV (1%). But three of those searches ended with another path or site, and had values up to fourfold, or 1.5 eV, apart.", "In 94 random steps of this kind, a second search with two to four times the tries found a path more than 0.1 eV lower, or one with no barrier, in 6, where barriers averaged 1.0 eV. Six slower ones hadn't ended, and neither search can find a mechanism that wasn't among its routes.", "In our DFT code, a finer k-mesh moved barriers and reaction energies by under 0.01 eV on average (under 1%), and by 0.17 eV at most.", "Energies are electronic ones, extrapolated to no smearing, with no zero-point, thermal or entropy terms and no spin–orbit coupling. They hold for this slab and coverage, and the slab's size wasn't varied for this case."], "doubts": ["Some of these results are doubtful; see the notes after them."], "reacting_bonds": {"site_and_mechanism": "the molecule's Ge atom gives one of its own H atoms to the leaving group, and takes the surface's", "bonds_to_form": ["Ge85–Si5", "Ge85–H83", "H90–Si86"], "bonds_to_break": ["Ge85–Si86", "Ge85–H90", "Si5–H83"]}, "outcome": "Two saddles were found on the path.", "values": [{"quantity": "barrier, for a part of the step", "definition": "The energy of saddle 1 less that of the path's start. It's the path's largest rise from a minimum to a later saddle.", "eV": {"r²SCAN+rVV10": 1.45, "CCSD(T) on a cluster": 1.58, "HSE06-D3(BJ)": 1.5, "rev-vdW-DF2": 1.36, "RPBE": 1.51, "ωB97M-V on a cluster": 1.54}, "agreement": "The slab's 3 methods with dispersion span 0.14 eV, or 10% of r²SCAN+rVV10's value.", "zero_point_term_to_add_eV": {"r²SCAN+rVV10": -0.04}}, {"quantity": "saddle's energy from the gas, for a part of the step", "definition": "The energy of saddle 1 less that of the reactants apart. It's negative where the saddle lies below the gas's level.", "eV": {"r²SCAN+rVV10": 1.22, "CCSD(T) on a cluster": 1.27, "HSE06-D3(BJ)": 1.17, "rev-vdW-DF2": 1.1, "RPBE": 1.63, "ωB97M-V on a cluster": 1.23}, "agreement": "The slab's 3 methods with dispersion agree on the sign, and span 0.12 eV, or 10% of r²SCAN+rVV10's value. RPBE, without dispersion, has the same sign as r²SCAN+rVV10.", "zero_point_term_to_add_eV": {"r²SCAN+rVV10": -0.03}}, {"quantity": "reverse barrier, for a part of the step", "definition": "The energy of saddle 1 less that of the path's end. It's the largest such rise on the way back from the path's end.", "eV": {"r²SCAN+rVV10": 1.58, "CCSD(T) on a cluster": 1.8, "HSE06-D3(BJ)": 1.71, "rev-vdW-DF2": 1.51, "RPBE": 1.45, "ωB97M-V on a cluster": 1.74}, "agreement": "The slab's 3 methods with dispersion span 0.20 eV, or 13% of r²SCAN+rVV10's value.", "zero_point_term_to_add_eV": {"r²SCAN+rVV10": -0.04}}, {"quantity": "largest rise", "definition": "Each method's own largest rise from one state to a later one, between the reactants and the products, among the states that it calculated. In r²SCAN+rVV10 it's from the path's start to saddle 1.", "eV": {"r²SCAN+rVV10": 1.45, "CCSD(T) on a cluster": 1.58, "HSE06-D3(BJ)": 1.5, "rev-vdW-DF2": 1.36, "RPBE": 1.63, "ωB97M-V on a cluster": 1.54}, "agreement": "The slab's 3 methods with dispersion span 0.14 eV, or 10% of r²SCAN+rVV10's value.", "zero_point_term_to_add_eV": {"r²SCAN+rVV10": -0.04}}, {"quantity": "adsorption energy", "definition": "The energy of the path's start less that of the reactants apart. It's negative where the gas binds, before it reacts. Only places near the reacting sites were searched.", "eV": {"r²SCAN+rVV10": -0.23, "CCSD(T) on a cluster": -0.31, "HSE06-D3(BJ)": -0.34, "rev-vdW-DF2": -0.26, "RPBE": 0.12, "ωB97M-V on a cluster": -0.31}, "agreement": "The slab's 3 methods with dispersion agree on the sign, and span 0.11 eV, or 48% of r²SCAN+rVV10's value. RPBE, without dispersion, has the opposite sign to r²SCAN+rVV10.", "zero_point_term_to_add_eV": {"r²SCAN+rVV10": 0.01}}, {"quantity": "reaction energy", "definition": "The energy of the products apart less that of the reactants apart. It's negative where the step releases energy. The surface after was relaxed from this path's end, and may not be in its lowest form.", "eV": {"r²SCAN+rVV10": -0.2, "CCSD(T) on a cluster": -0.31, "HSE06-D3(BJ)": -0.31, "rev-vdW-DF2": -0.22, "RPBE": 0.1, "ωB97M-V on a cluster": -0.3}, "agreement": "The slab's 3 methods with dispersion agree on the sign, and span 0.11 eV, or 55% of r²SCAN+rVV10's value. RPBE, without dispersion, has the opposite sign to r²SCAN+rVV10.", "zero_point_term_to_add_eV": {"r²SCAN+rVV10": -0.02}}, {"quantity": "reaction energy before anything leaves", "definition": "The energy of the path's end less that of the reactants apart.", "eV": {"r²SCAN+rVV10": -0.36, "CCSD(T) on a cluster": -0.52, "HSE06-D3(BJ)": -0.54, "rev-vdW-DF2": -0.4, "RPBE": 0.18, "ωB97M-V on a cluster": -0.51}, "agreement": "The slab's 3 methods with dispersion agree on the sign, and span 0.18 eV, or 50% of r²SCAN+rVV10's value. RPBE, without dispersion, has the opposite sign to r²SCAN+rVV10.", "zero_point_term_to_add_eV": {"r²SCAN+rVV10": 0.0}}, {"quantity": "desorption energy of what leaves", "definition": "The energy of the products apart less that of the path's end. It includes the surface's relaxation afterwards, and no barrier to it was searched for.", "eV": {"r²SCAN+rVV10": 0.16, "CCSD(T) on a cluster": 0.21, "HSE06-D3(BJ)": 0.22, "rev-vdW-DF2": 0.18, "RPBE": -0.08, "ωB97M-V on a cluster": 0.21}, "agreement": "The slab's 3 methods with dispersion agree on the sign, and span 0.06 eV, or 38% of r²SCAN+rVV10's value. RPBE, without dispersion, has the opposite sign to r²SCAN+rVV10.", "zero_point_term_to_add_eV": {"r²SCAN+rVV10": -0.02}}], "notes": ["Where two minima follow each other on the path, the saddle between them wasn't located. They can differ in conformation or in bonding.", "No rate is given, since the barrier or the vibrations that were calculated don't support one.", "HSE06-D3(BJ)'s exact exchange is on VASP's coarser grid (PRECFOCK = Fast). "], "states": {"about": "All of these are r²SCAN+rVV10's, unless a key names another method. An atom's number is its place in the cell, and a bonded neighbour is any atom within about 1.3 times the sum of the covalent radii, which at a saddle can be a mere contact. Energies count from the surface before the step, with any arriving gas far away. An imaginary wavenumber is from DFT's curvature along a direction that the optimiser's model gave, so its size is roughly a lower limit. Stiff vibrations are the harmonic ones above 1300 cm⁻¹, of the atoms around the reacting bonds alone. A slab's gap and edges are those of the whole thin slab at its k-points, surface states and underside included, so they aren't the material's own. Those points omit Γ, so they can overstate even the slab's gap, and serve only to compare states. Where a molecule has no bound empty level, its LUMO is a state of its box. The dipole is the whole cell's, and is positive where its positive end is on top. Bader's charges are left out where their basins were doubtful, and on a slab with covalent bonds between like atoms, where their signs can mislead. Hirshfeld's are on another scale, and are usually several times smaller. ", "in_order": [{"state": "the surface before the step", "is": "a minimum", "lengths_Å": {"Si5–H83": 1.49}, "stiff_vibrations_per_cm": [2144, 2147, 2150], "bonded_neighbours_Å": {"Si5": "H83 1.49, Si2 2.34, Si3 2.34, Si17 2.35", "H83": "Si5 1.49"}, "hirshfeld_charges_e": {"Si5": 0.07, "H83": -0.07}, "gap_eV": {"r²SCAN+rVV10": 2.07, "HSE06-D3(BJ)": 2.51}, "band_edges_from_the_vacuum_eV": {"r²SCAN+rVV10": {"highest_filled": -5.3, "lowest_empty": -3.23}, "HSE06-D3(BJ)": {"highest_filled": -5.53, "lowest_empty": -3.02}}, "dipole_e_Å": 0.0}, {"state": "the arriving gas", "is": "a molecule of GeSiH₆", "lengths_Å": {"H90–Si86": 3.24, "Ge85–Si86": 2.36, "Ge85–H90": 1.53}, "stiff_vibrations_per_cm": [2130, 2144, 2145, 2215, 2228, 2229], "bonded_neighbours_Å": {"Ge85": "H91 1.53, H90 1.53, H92 1.53, Si86 2.36", "Si86": "H88 1.48, H89 1.48, H87 1.48, Ge85 2.36", "H90": "Ge85 1.53"}, "hirshfeld_charges_e": {"Ge85": 0.18, "Si86": 0.23, "H90": -0.06}, "homo_lumo_gap_eV": {"r²SCAN+rVV10": 7.08, "HSE06-D3(BJ)": 7.29}}, {"state": "the path's start", "is": "a minimum", "energy_eV": -0.23, "lengths_Å": {"Ge85–Si5": 5.03, "Ge85–H83": 4.12, "H90–Si86": 3.24, "Ge85–Si86": 2.36, "Ge85–H90": 1.53, "Si5–H83": 1.49}, "bonded_neighbours_Å": {"Si5": "H83 1.49, Si3 2.34, Si2 2.34, Si17 2.35", "H83": "Si5 1.49", "Ge85": "H91 1.53, H92 1.53, H90 1.53, Si86 2.36", "Si86": "H87 1.48, H88 1.48, H89 1.48, Ge85 2.36", "H90": "Ge85 1.53"}, "hirshfeld_charges_e": {"Si5": 0.07, "H83": -0.07, "Ge85": 0.18, "Si86": 0.22, "H90": -0.06}, "gap_eV": {"r²SCAN+rVV10": 2.07, "HSE06-D3(BJ)": 2.51}, "dipole_e_Å": 0.0}, {"state": "saddle 1", "is": "a saddle", "energy_eV": 1.22, "lengths_Å": {"Ge85–Si5": 4.44, "Ge85–H83": 3.3, "H90–Si86": 1.73, "Ge85–Si86": 2.44, "Ge85–H90": 1.73, "Si5–H83": 1.49}, "angles_deg": {"Si86–Ge85–Si5": 119, "H90–Ge85–Si5": 118, "H83–Si5–Ge85": 34, "Si86–Ge85–H83": 122, "H90–Ge85–H83": 131, "Si5–H83–Ge85": 132, "Ge85–Si86–H90": 45, "Ge85–H90–Si86": 90}, "imaginary_wavenumber_per_cm": 264, "bonded_neighbours_Å": {"Si5": "H83 1.49, Si3 2.34, Si2 2.34, Si17 2.35", "H83": "Si5 1.49", "Ge85": "H91 1.55, H92 1.55, H90 1.73, Si86 2.44", "Si86": "H89 1.48, H87 1.48, H88 1.49, H90 1.73, Ge85 2.44", "H90": "Si86 1.73, Ge85 1.73"}, "hirshfeld_charges_e": {"Si5": 0.07, "H83": -0.07, "Ge85": 0.1, "Si86": 0.27, "H90": -0.04}, "gap_eV": {"r²SCAN+rVV10": 2.07, "HSE06-D3(BJ)": 2.51}, "dipole_e_Å": -0.02}, {"state": "intermediate 1", "is": "a minimum", "energy_eV": 1.16, "lengths_Å": {"Ge85–Si5": 4.47, "Ge85–H83": 3.31, "H90–Si86": 1.56, "Ge85–Si86": 2.69, "Ge85–H90": 1.83, "Si5–H83": 1.49}}, {"state": "intermediate 2", "is": "a minimum", "energy_eV": 0.9, "lengths_Å": {"Ge85–Si5": 2.9, "Ge85–H83": 1.73, "H90–Si86": 1.48, "Ge85–Si86": 4.7, "Ge85–H90": 4.34, "Si5–H83": 1.63}}, {"state": "saddle 2", "is": "a saddle", "energy_eV": 1.1, "lengths_Å": {"Ge85–Si5": 2.65, "Ge85–H83": 1.55, "H90–Si86": 1.48, "Ge85–Si86": 4.65, "Ge85–H90": 4.33, "Si5–H83": 2.22}, "angles_deg": {"Si86–Ge85–Si5": 123, "H90–Ge85–Si5": 122, "H83–Si5–Ge85": 36, "Si86–Ge85–H83": 67, "H90–Ge85–H83": 66, "Si5–H83–Ge85": 87, "Ge85–Si86–H90": 68, "Ge85–H90–Si86": 93}, "imaginary_wavenumber_per_cm": 570, "bonded_neighbours_Å": {"Si5": "Si3 2.34, Si2 2.34, Si17 2.36, Ge85 2.65", "H83": "Ge85 1.55", "Ge85": "H92 1.54, H91 1.54, H83 1.55, Si5 2.65", "Si86": "H89 1.48, H88 1.48, H90 1.48, H87 1.48", "H90": "Si86 1.48"}, "hirshfeld_charges_e": {"Si5": 0.05, "H83": -0.04, "Ge85": 0.11, "Si86": 0.28, "H90": -0.07}, "gap_eV": {"r²SCAN+rVV10": 2.04, "HSE06-D3(BJ)": 2.46}, "dipole_e_Å": 0.0}, {"state": "the path's end", "is": "a minimum", "energy_eV": -0.36, "lengths_Å": {"Ge85–Si5": 2.39, "Ge85–H83": 1.52, "H90–Si86": 1.48, "Ge85–Si86": 5.16, "Ge85–H90": 4.76, "Si5–H83": 3.37}, "bonded_neighbours_Å": {"Si5": "Si2 2.34, Si3 2.34, Si17 2.36, Ge85 2.39", "H83": "Ge85 1.52", "Ge85": "H83 1.52, H92 1.53, H91 1.53, Si5 2.39", "Si86": "H89 1.48, H87 1.48, H88 1.48, H90 1.48", "H90": "Si86 1.48"}, "hirshfeld_charges_e": {"Si5": 0.01, "H83": -0.06, "Ge85": 0.17, "Si86": 0.28, "H90": -0.07}, "gap_eV": {"r²SCAN+rVV10": 2.06, "HSE06-D3(BJ)": 2.49}, "dipole_e_Å": -0.02}, {"state": "the surface after the step", "is": "a minimum", "lengths_Å": {"Ge85–Si5": 2.39, "Ge85–H83": 1.52, "Si5–H83": 3.36}, "stiff_vibrations_per_cm": [2106, 2128, 2141, 2148, 2152], "bonded_neighbours_Å": {"Si5": "Si3 2.34, Si2 2.34, Si17 2.36, Ge85 2.39", "H83": "Ge85 1.52", "Ge85": "H83 1.52, H92 1.53, H91 1.53, Si5 2.39"}, "hirshfeld_charges_e": {"Si5": 0.01, "H83": -0.06, "Ge85": 0.17}, "gap_eV": {"r²SCAN+rVV10": 2.06, "HSE06-D3(BJ)": 2.49}, "band_edges_from_the_vacuum_eV": {"r²SCAN+rVV10": {"highest_filled": -5.33, "lowest_empty": -3.27}, "HSE06-D3(BJ)": {"highest_filled": -5.56, "lowest_empty": -3.06}}, "dipole_e_Å": -0.02}, {"state": "the leaving gas", "is": "a molecule of SiH₄", "lengths_Å": {"H90–Si86": 1.48}, "stiff_vibrations_per_cm": [2233, 2243, 2244, 2245], "bonded_neighbours_Å": {"Si86": "H87 1.48, H89 1.48, H88 1.48, H90 1.48", "H90": "Si86 1.48"}, "hirshfeld_charges_e": {"Si86": 0.29, "H90": -0.07}, "homo_lumo_gap_eV": {"r²SCAN+rVV10": 8.76, "HSE06-D3(BJ)": 9.02}}]}, "structures": {"about": "Positions in Å of the reacting groups and the atoms that hold them, with the vacuum along +z. The slab is periodic in its plane, so two bonded atoms may be printed a cell apart. The minima and saddles are r²SCAN+rVV10's.", "the path's start": "Si2 3.85 1.36 14.86; Si3 7.69 1.37 14.87; Si5 5.77 2.71 14.87; Si17 5.76 4.07 12.96; H83 5.76 3.58 16.08; Ge85 3.17 2.77 19.18; Si86 1.25 4.12 18.88; H87 1.60 5.33 18.10; H88 0.19 3.37 18.16; H89 0.72 4.53 20.21; H90 2.84 1.52 19.98; H91 3.76 2.34 17.84; H92 4.25 3.54 19.93", "saddle 1": "Si2 3.85 1.38 14.88; Si3 7.69 1.37 14.87; Si5 5.77 2.72 14.87; Si17 5.77 4.08 12.95; H83 5.79 3.61 16.07; Ge85 3.81 3.80 18.70; Si86 1.70 5.02 18.65; H87 1.95 6.07 17.63; H88 0.35 4.47 18.33; H89 1.70 5.57 20.02; H90 2.15 3.37 18.91; H91 3.81 2.56 17.77; H92 3.95 3.17 20.11", "saddle 2": "Si2 3.85 1.35 14.86; Si3 7.70 1.34 14.85; Si5 5.78 2.66 14.92; Si17 5.77 4.07 13.02; H83 4.90 4.24 16.22; Ge85 5.83 3.72 17.35; Si86 2.62 6.71 18.88; H87 1.39 7.50 18.61; H88 2.48 5.37 18.27; H89 2.80 6.57 20.35; H90 3.79 7.41 18.31; H91 5.53 2.21 17.49; H92 7.27 3.85 16.85", "the path's end": "Si2 3.85 1.36 14.86; Si3 7.69 1.35 14.85; Si5 5.77 2.70 14.89; Si17 5.77 4.09 12.99; H83 5.16 4.91 17.35; Ge85 5.91 3.61 17.09; Si86 2.19 6.74 18.82; H87 1.00 7.51 18.36; H88 2.16 5.39 18.22; H89 2.17 6.64 20.29; H90 3.42 7.45 18.38; H91 5.34 2.53 18.01; H92 7.38 3.80 17.48"}, "notes_on_the_results": {"doubts": ["Ge85–Si86 and Ge85–H90 parted between intermediate 1 and intermediate 2, where no saddle was located, so the saddles given are those of other parts of the step."]}, "run_times": ["relaxations with the learned potential PET-MAD and D3(BJ) (84 atoms): 26 s on 8 vCPUs (AMD EPYC).", "search for the step's paths with the learned potential PET-MAD and D3(BJ) (92 atoms): 3,604 s on 16 vCPUs (AMD EPYC).", "single points of a molecule or a capped cluster in HSE06-D3(BJ), ωB97M-V, r²SCAN+rVV10, in a triple-zeta basis, in PySCF, 8 runs (5 to 22 atoms): 11 to 182 s each on 8 vCPUs (AMD EPYC, Intel Xeon).", "CCSD(T) of a molecule or a capped cluster in a triple-zeta basis, with MP2 in a quadruple-zeta one, in PySCF, 4 runs (5 to 17 atoms): 7 to 236 s each on 8 vCPUs (AMD EPYC, Intel Xeon).", "CCSD(T) of a molecule or a capped cluster in a triple-zeta basis, with MP2 in a quadruple-zeta one, in PySCF, 4 runs (22 atoms): 369 to 649 s each on 16 vCPUs (Intel Xeon)."]}